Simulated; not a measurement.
{"formula": "Hf2ZrPd4As4", "space_group": "Pm", "property": "band gap", "method": {"name": "HSE06, without phonons or spin–orbit coupling, but for the values that name the coupling", "program": "dft", "known_error": "In our tests HSE06 closed several narrow gaps, of up to 0.3 eV, and an optical one of 0.75 eV. A zero can also be false where the real crystal has a lower symmetry."}, "values": {"band_gap_eV": 0.0, "band_gap_with_spin_orbit_eV": 0.0}, "structure": {"cell": {"a": 6.599, "b": 3.908, "c": 7.692, "beta": 90.47}, "sites": [["Hf", "1a", 0, 0, 0], ["Hf", "1a", 0.4944, 0, 0.1302], ["Zr", "1b", 0.5763, 0.5, 0.5093], ["Pd", "1a", 0.408, 0, 0.7588], ["Pd", "1a", 0.8967, 0, 0.3805], ["Pd", "1b", 0.1899, 0.5, 0.2572], ["Pd", "1b", 0.6765, 0.5, 0.8813], ["As", "1a", 0.2928, 0, 0.4454], ["As", "1a", 0.8166, 0, 0.6952], ["As", "1b", 0.2694, 0.5, 0.9341], ["As", "1b", 0.7833, 0.5, 0.1939]], "relaxed_in": "r²SCAN", "starting_structure": "a calculated one from the Open Quantum Materials Database"}, "ground_state": {"method": "r²SCAN", "program": "dft", "energy_above_hull_meV_per_atom": 1, "band_gap_eV": 0.0, "band_gap_with_spin_orbit_eV": 0.0, "magnetic_order": "none"}, "notes_on_the_results": {"notes": ["The valence and conduction bands overlap, by at least 0.36 eV.", "When HSE06 is made self-consistent with spin–orbit coupling, any gap is still under 0.05 eV."]}, "run_times": {"this_property": ["HSE06 single point with band energies (11 atoms, 72 k-points, bands at 13 k-points): 53 s on 16 vCPUs (AMD EPYC).", "HSE06+SOC single point with band energies (11 atoms, 72 k-points, bands at 1 k-point): 3.6 min on 32 vCPUs (AMD EPYC).", "Together these used 2.2 vCPU-hours."]}}